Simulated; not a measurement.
{"formula": "Na3NpO4", "space_group": "Fmmm", "property": "relaxed structure and formation energy", "method": {"name": "r²SCAN", "program": "dft", "known_error": "On compounds of Pa to Cm in our tests, with or without rVV10, it missed over 50 measured formation enthalpies by 0.07 to 0.08 eV per atom and 147 volumes by 2.2% on average. Its competing phases and elements may have used any of our builds."}, "notes": ["The values with spin–orbit coupling rest on a further run, with no atom moved and the spins started along c. All the others leave it out. With Pa to Cm we haven't tested the coupling's effect on the formation energy against measurement, and it can differ much between functionals and between programs.", "In our tests the cohesive energies of Th to Cm missed by up to 1 eV per atom.", "A label such as Na1 counts that element's sites, in the structure's order.", "The formation energy is relative to bcc Na, α-Np and O₂ molecules.", "A partly filled 5f shell has several states in r²SCAN, and a calculation can end in one that is up to 0.1 eV per atom above the lowest, with another gap and another ranking of the magnetic orders.", "The moments on neptunium are the spins alone, without the orbital moment, which opposes the spin and is usually as large or larger. The real moments on neptunium, and their order, may be quite different, or they may vanish.", "Neptunium has no stable isotope, so this crystal is radioactive.", "Its gap is called direct or indirect in the zone of the magnetic cell, which is twice as large as the crystal's primitive cell and folds its bands. r²SCAN puts the filled 5f levels of neptunium too high and the empty ones too low, so the real gap may be much wider than r²SCAN's, as it was by 1.5 to 2 eV in our tests of three dioxides.", "With spin–orbit coupling a gap in r²SCAN is usually too narrow, so it needn't be nearer the real one than the gap without.", "r²SCAN can choose the wrong magnetic order, or give one to a crystal that really has none."], "caution": "Some of these results are doubtful; see the notes after them.", "structure": {"cell": {"a": 6.652, "b": 9.512, "c": 13.35}, "sites": [["Na", "8e", 0.25, 0.25, 0], ["Na", "8f", 0.25, 0.25, 0.25], ["Na", "8i", 0, 0, 0.1172], ["Np", "8i", 0, 0, 0.3688], ["O", "8d", 0.25, 0, 0.25], ["O", "8g", 0.2781, 0, 0], ["O", "16m", 0, 0.2071, 0.3724]], "relaxed_in": "r²SCAN", "before_relaxation": {"source": "a measured one from the Crystallography Open Database", "space_group": "Fmmm", "cell": {"a": 6.673, "b": 9.629, "c": 13.353}, "sites": [["Na", "8e", 0.25, 0.25, 0], ["Na", "8f", 0.25, 0.25, 0.25], ["Na", "8i", 0, 0, 0.1145], ["Np", "8i", 0, 0, 0.3686], ["O", "8d", 0.25, 0, 0.25], ["O", "8g", 0.2508, 0, 0], ["O", "16m", 0, 0.2146, 0.37]]}}, "values": {"formation_energy_eV_per_atom": -2.541, "energy_above_hull_meV_per_atom": 0, "cohesive_energy_eV_per_atom": 4.91, "band_gap_eV": 1.14, "gap_is_direct": true, "least_direct_gap_eV": 1.14, "density_g_per_cm3": 5.82, "volume_Å3_per_atom": 13.2, "magnetic_order": "antiferromagnetic", "kind_of_order_is_decided_in_this_method": true, "net_moment_μB_per_formula_unit": 0.0, "formation_energy_with_spin_orbit_eV_per_atom": -2.559, "band_gap_with_spin_orbit_eV": 1.01, "dimensions_of_bonding": 3, "is_polar": false, "nearest_neighbours_Å": {"Np–O": 1.97, "Na–O": 2.37}, "neighbours": {"Na1": "6 O (2 at 2.39 and 4 at 2.41 Å) [NaO₆ octahedron, angles 77 to 103°]", "Na2": "6 O (4 at 2.37 and 2 at 2.38 Å) [NaO₆ octahedron, angles 80 to 100°]", "Na3": "6 O (2 at 2.42, 2 at 2.43 and 2 at 2.79 Å) [NaO₆ octahedron, uneven bonds, angles 86 to 100°]", "Np": "6 O (2 at 1.97, 2 at 2.29 and 2 at 2.30 Å, the nearest two 177° apart) [NpO₆ octahedron, uneven bonds, angles 80 to 94°]", "O1": "2 Np at 2.30 Å and 4 Na (2 at 2.38 and 2 at 2.43 Å)", "O2": "2 Np at 2.29 Å and 4 Na (2 at 2.39 and 2 at 2.42 Å)", "O3": "1 Np at 1.97 Å and 5 Na (2 at 2.37, 2 at 2.41 and 1 at 2.79 Å)"}, "shortest_distances_of_other_pairs_Å": {"Na–Na": 3.13, "Na–Np": 3.31, "Np–Np": 3.5}, "lowest_mixture_of_other_formulas": [{"formula": "Na4NpO5", "space_group": "I4/m", "share_of_atoms": 0.625, "formation_energy_eV_per_atom": -2.438, "structure_is_from": "the Materials Project"}, {"formula": "Na2NpO3", "space_group": "C2/m", "share_of_atoms": 0.375, "formation_energy_eV_per_atom": -2.665, "structure_is_from": "Alexandria"}], "energy_above_that_mixture_meV_per_atom": -19}, "measured": ["Measured at 298 K: a = 6.673 Å, b = 9.629 Å and c = 13.353 Å (Smith et al., Dalton Transactions, 2015; COD 7036442). The relaxed volume is 1.6% smaller. In the measured cell, the relaxed fractional coordinates put every atom within 0.19 Å of its measured place.", "Measured: volume 13.41 Å³/atom (298 K, diffraction)."], "notes_on_the_results": {"notes": ["DFT reaches this structure both by itself and after a learned potential has taken the relaxation's first steps. No distortion of lower symmetry was looked for, except any that an order of spins or orbitals brings, so the crystal may be unstable against one.", "The hull is built from a list of measured and predicted phases of these elements, in the same method. Most of those were relaxed by a learned potential and then loosely by DFT, which in a few left the potential's cell as it was. Where a further search of such a phase's structure and magnetic order ended lower and lowers the hull, that result counts.", "Through their 6 O, Na1 and Na2 each share edges with 8 Na and 4 Np, and corners with 6 Na (Na–O–Na 160 to 180°). Through its 6 O, Na3 shares edges with 9 Na and 3 Np, and corners with 2 Na (Na–O–Na 180°) and 4 Np. Through its 6 O, Np shares edges with 11 Na and 1 Np, and corners with 4 Na and 2 Np (Np–O–Np 180°).", "Another structure of this formula, one built by analogy with a form of Na₃UO₄, in space group Cmmm, lies 10 meV per atom above the crystal.", "The relaxed crystal is itself among the listed phases, and the Materials Project or the COD lists a sample in its space group.", "In its magnetic order, a distortion strains the crystal by up to 0.4%, which is averaged out in the structure that is given.", "Its band edges weren't searched for again with spin–orbit coupling, so its gap with that may be too wide."]}, "run_times": {"relaxation_and_ground_state": ["r²SCAN single point, 6 runs (16 atoms): from 14 s (128 k-points, light settings) to 59 s (128 k-points, spin-polarised, light settings) on 4 vCPUs (AMD EPYC), summing to 3.0 min.", "r²SCAN single point, 29 runs (spin-polarised): from 14 s to 2.8 min (both of those: 32 atoms, 64 k-points, light settings) on 16 vCPUs, summing to 27 min.", "r²SCAN relaxation, 3 runs (spin-polarised): from 51 s (16 atoms, 75 k-points, 7 steps) to 2.4 min (32 atoms, 24 k-points, 7 steps) on 16 vCPUs (AMD EPYC), summing to 4.7 min.", "r²SCAN single point with band energies, 3 runs (32 atoms, spin-polarised): from 60 s (18 k-points, bands at 12 k-points) to 3.5 min (105 k-points, bands at 117 k-points) on 16 vCPUs (AMD EPYC), summing to 7.5 min.", "r²SCAN+SOC single point with band energies (32 atoms, 18 k-points, bands at 12 k-points): 5.5 min on 16 vCPUs (AMD EPYC).", "Together these used 12 vCPU-hours."]}}